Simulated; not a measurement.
{"formula": "RhPdGe", "space_group": "F-43m", "property": "orbital make-up of the electronic states", "method": {"name": "r²SCAN, with Löwdin's projections of the states", "program": "our DFT code", "known_error": "In our tests on 61 crystals, our DFT code and VASP agreed within 0.05 eV on a centre and 1 point on a share nine times in ten, but another choice of orbitals often changes a share by 10 to 60% of itself, and typically moves a centre by 0.1 eV, or by 0.3 for an early metal's d and 0.7 for a metal's p."}, "notes": ["Our DFT code projects the states on free atoms' orbitals, made orthogonal by Löwdin's method, and our own script averages over energy, so counts and shares are approximate.", "A shell's centre is the mean energy of the middle 80% of its filled states, over all its element's atoms, and its marks are the means around their 10% and 90% points. Its count includes its share of the bonds, so a formally empty shell has one too.", "Energies are from the Fermi level, and states are counted down to −12 eV, or −17 for Ge 4s and Ge 4p. A shell may have gaps between its marks, so its centre is a mean and needn't be a level. Weight in a distant band can pull a mark far out, and the centre too.", "Densities of states are of both spins, and are converged to about 5%, except beside narrow peaks and in dips. Those at the Fermi level are averaged over about 0.1 eV, so beside a steep edge they take in its tail.", "The rest of the states lies in shells that aren't named, such as most elements' outer s, or in no orbital, as between the atoms. Most metals' empty p shells aren't projected on, so their neighbours' counts and shares take in part of that weight."], "caution": "The crystal's structure or ground state is in some doubt; see the notes after the results.", "structure": {"cell": {"a": 5.744}, "sites": [["Rh", "4a", 0, 0, 0], ["Pd", "4b", 0.5, 0.5, 0.5], ["Ge", "4c", 0.25, 0.25, 0.25]], "relaxed_in": "r²SCAN", "starting_structure": "a calculated one from the Alexandria database"}, "values": {"filled_shells": {"Rh 4d": {"electrons_per_atom": 8.4, "centre_eV": -2.26, "lower_mark_eV": -4.7, "upper_mark_eV": -0.8}, "Pd 4d": {"electrons_per_atom": 9.3, "centre_eV": -3.34, "lower_mark_eV": -5.1, "upper_mark_eV": -1.5}, "Ge 4s": {"electrons_per_atom": 1.4, "centre_eV": -9.48, "lower_mark_eV": -10.4, "upper_mark_eV": -3.8}, "Ge 4p": {"electrons_per_atom": 2.6, "centre_eV": -4.16, "lower_mark_eV": -5.6, "upper_mark_eV": -1.5}}, "states_at_the_fermi_level_per_eV_per_atom": 0.42, "mean_states_per_eV_per_atom_in_ranges_from_the_fermi_level": {"−1.5 to 0 eV": 0.88, "−0.3 to 0 eV": 0.49, "0 to 0.3 eV": 0.26, "0 to 1.5 eV": 0.29}, "shares_at_the_fermi_level_percent": {"Rh 4d": 52, "Pd 4d": 21, "Ge 4p": 17, "Ge 4s": 4, "the rest": 7}, "states_at_the_fermi_level_per_eV_per_atom_of_its_element": {"Rh 4d": 0.65, "Pd 4d": 0.26, "Ge 4s": 0.053, "Ge 4p": 0.21}}, "ground_state": {"method": "r²SCAN", "program": "our DFT code", "energy_above_hull_meV_per_atom": 23, "magnetic_order": "none"}, "notes_on_the_results": {"notes": ["Within 1.5 eV of the Fermi level the density of states, per eV and atom and averaged over about 0.1 eV, is highest (2.18) at the lower end of that range. Within 1.5 eV of the Fermi level it is lowest (0.17) at +0.60 eV.", "The remaining notes are on the crystal's structure and ground state.", "The crystal lies 23 meV per atom above another structure of this formula, one built by analogy with a form of MgRhGe, in space group Pnma."]}, "run_times": {"this_property": ["Our DFT code, r²SCAN single point with density of states (3 atoms, 11×11×11 k-mesh, 20×20×20 k-mesh for the density of states): 10 s on 4 vCPUs (AMD EPYC)."]}}